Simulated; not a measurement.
{"formula": "CaMgSi2O6", "space_group": "C2/c", "property": "point defect", "of": {"defect": "O vacancy", "site": ["O", "8f", 0.1382, 0.2505, 0.6798]}, "method": {"name": "HSE06 supercell at one k-point, with the atoms held where r²SCAN left them after a search in PBEsol, and corrected for its size", "program": "VASP 6.6.1, with our DFT code for the band gap and the permittivities, and pydefect 0.10.1 for the correction", "known_error": "Seven anion vacancies' levels were 0.5 eV from measured ones on average."}, "notes": ["Only the nearest neighbours are listed, so longer bonds may be left out.", "The remaining notes are on the crystal's structure and ground state.", "The gap in r²SCAN is typically 20 to 30% too narrow, by our tests."], "caution": "Some of these results are doubtful; see the notes after them.", "structure": {"cell": {"a": 9.759, "b": 8.907, "c": 5.26, "beta": 105.98}, "sites": [["Ca", "4e", 0, 0.1993, 0.25], ["Mg", "4e", 0, 0.5913, 0.25], ["Si", "8f", 0.2136, 0.0935, 0.7691], ["O", "8f", 0.1157, 0.4123, 0.1425], ["O", "8f", 0.1382, 0.2505, 0.6798], ["O", "8f", 0.1494, 0.0174, 0.0028]], "relaxed_in": "r²SCAN", "starting_structure": "a measured one from the Crystallography Open Database"}, "values": {"host_band_gap_eV": 7.01, "stable_charges": [2, 0], "further_charges_may_be_stable": true, "transition_levels": [{"charges": "+2/0", "above_valence_band_eV": 3.67, "below_conduction_band_eV": 3.34}]}, "ground_state": {"method": "r²SCAN", "program": "our DFT code", "energy_above_hull_meV_per_atom": 0, "magnetic_order": "none"}, "notes_on_the_results": {"notes": ["Charges from +2 to 0 were calculated, in a supercell of 80 atoms whose images lie 9.8 Å apart. There, at one mean-value k-point, away from Γ, VASP relaxed eight defect structures with PBEsol, and then, with r²SCAN, the best at each charge that the defect held. A relaxation stops, often at its first step in the second functional, once it is predicted to gain under 4 meV more in the first or 8 meV in the second, and that gain is counted. One that runs out of steps may have up to 50 meV left. The size correction (after Kumagai and Oba) uses a static permittivity of 7.3 to 9.5 by axis. Of three sites it is on the one that is lowest at a charge of +2, by 0.40 and 2.68 eV in PBEsol. Its other charges were started only there, and on another site its levels may differ.", "VASP then ran HSE06 on three of the defect's structures and on the perfect cell, with the atoms held. Those are the states that were stable in r²SCAN or might become so, and the hybrid hasn't tested any other charge. The valence-band top is the perfect cell's highest level, moved by r²SCAN's step from its k-point to the true top, and the gap of 7.0 eV is HSE06's by our DFT code.", "As the Fermi level rises through the gap, the defect's charge goes from +2 to 0. (+2/0) lies 3.67 eV above the valence-band top and 3.34 eV below the conduction-band bottom. It takes more than one electron at once (negative U), and there the charge +1 lies 0.63 eV higher. No negative state was found to be stable in the gap.", "Counting from the valence-band top, the study from r²SCAN's energies, in the same gap, has (+2/0) at 3.61 eV.", "At a charge of +2, one Si atom nearby moves 1.2 Å away from the site, and then has 4 O at 1.58 to 1.72 Å. At a charge of 0, its nearest Si (at first 1.59 Å away) moves about 0.2 Å inwards.", "No run was made at a negative charge, since the search stops where PBEsol shows no level of the defect's own for more electrons, so such a state isn't ruled out.", "HSE06 often makes so wide a gap too narrow, by a few tenths of an eV or, in the widest, by over 2 eV, so levels may lie further from one edge or both than is given, and one just inside the true gap may be missed.", "The remaining notes are on the crystal's structure and ground state.", "Learned potentials relaxed some other structures of this formula and put them higher, and DFT didn't calculate them, so one may still be lower."]}, "run_times": {"this_property": ["Our DFT code, r²SCAN single point (20 atoms, 45 k-points): 6 s on 4 vCPUs (AMD EPYC).", "Our DFT code, HSE06 single point (20 atoms, 30 k-points): 35 s on 16 vCPUs (AMD EPYC).", "Our DFT code, r²SCAN single point with band energies (20 atoms, 90 k-points, bands at 4 k-points): 21 s on 4 vCPUs (AMD EPYC).", "Our DFT code, r²SCAN DFPT Γ-point phonons, permittivity and Born charges with their ground state (20 atoms, 45 k-points, further k-points of its own for the field's response): 82 s on 16 vCPUs (Intel Xeon).", "pydefect, finite-size charge corrections, 10 runs: 2 to 5 s each on 4 vCPUs, summing to 27 s.", "Its runs, timed or not, include those on the perfect crystal, and the semilocal search for the defect's structures."]}}